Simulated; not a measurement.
{"formula": "Na2B12H12", "space_group": "P2_1/c", "property": "effective masses", "method": {"name": "r²SCAN without spin–orbit coupling or phonons, as the bare bands' conductivity masses, averaged over each edge's carriers at 300 K", "program": "The DFT code and BoltzTraP2 26.3.1", "known_error": "We have no test on bands as narrow as its holes', whose masses depend strongly on the functional, and whose real carriers often hop as small polarons, while in our tests the electrons' masses of 12 semiconductors were 8% off HSE06's."}, "notes": ["A carrier's mass is the harmonic mean over directions.", "The distance to the next band is the least at one k-point, among the states within 0.1 eV of the edge.", "Coordinates of k are in the reciprocal axes of the conventional cell.", "The remaining notes are on the crystal's structure and ground state.", "The gap in r²SCAN is typically 20 to 30% too narrow, by our tests."], "caution": "The crystal's structure or ground state is in some doubt; see the notes after the results.", "structure": {"cell": {"a": 7.05, "b": 10.478, "c": 9.389, "beta": 132.5}, "sites": [["Na", "4e", 0.1167, 0.1852, 0.4761], ["B", "4e", 0.2098, 0.0278, 0.7799], ["B", "4e", 0.2716, 0.0604, 0.9928], ["B", "4e", 0.2606, 0.6001, 0.4265], ["B", "4e", 0.4196, 0.1546, 0.933], ["B", "4e", 0.4005, 0.6051, 0.3249], ["B", "4e", 0.5012, 0.5515, 0.6712], ["H", "4e", 0.0008, 0.0478, 0.6244], ["H", "4e", 0.1071, 0.0993, 0.9871], ["H", "4e", 0.0906, 0.671, 0.3737], ["H", "4e", 0.3649, 0.2357, 0.3852], ["H", "4e", 0.3319, 0.6793, 0.2011], ["H", "4e", 0.4959, 0.5861, 0.79]], "relaxed_in": "r²SCAN", "starting_structure": "a measured one from the Crystallography Open Database"}, "values": {"electron_mass_mₑ": 0.56, "electron_masses_by_direction_mₑ": {"along b": 0.54, "at 17° from the normal to the bc plane": 0.55, "at 17° from c": 0.59}, "electron_density_of_states_mass_mₑ": 0.55, "effective_density_of_conduction_states_at_300_K_per_cm3": 1e+19, "conduction_bottom_at": "Γ", "distance_to_the_next_conduction_band_eV": 0.77, "hole_mass_mₑ": 7.7, "hole_masses_by_direction_mₑ": {"at 7° from the normal to the ab plane": 4.7, "along b": 9.3, "at 7° from a": 14}, "hole_density_of_states_mass_mₑ": 18, "effective_density_of_valence_states_at_300_K_per_cm3": 1.9e+21, "valence_top_at": "near k = (0.3, 0, −0.5)", "distance_to_the_next_valence_band_eV": 0.0}, "ground_state": {"method": "r²SCAN", "program": "dft", "energy_above_hull_meV_per_atom": 0, "magnetic_order": "none"}, "notes_on_the_results": {"notes": ["The remaining notes are on the crystal's structure and ground state.", "Learned potentials relaxed some other structures of this formula and put them higher, and DFT didn't calculate them, so one may still be lower."]}, "run_times": {"this_property": ["r²SCAN single point with band energies, 6 runs (52 atoms, 24 k-points): from 7 s (bands at 1 k-point) to 31 s (bands at 320 k-points) on 16 vCPUs (AMD EPYC), summing to 2.3 min.", "BoltzTraP2, band interpolation and Boltzmann transport (52 atoms, 17 bands, 521 irreducible k-points): 5 s on 4 vCPUs (Intel Xeon).", "Together these used 37 vCPU-minutes."]}}